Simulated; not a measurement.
{"formula": "Cu2Al2Se3S", "space_group": "C2", "property": "point defect", "of": {"defect": "Si on Al's site"}, "method": {"name": "DD-RSH-CAM supercell at one k-point, with the atoms held where r²SCAN left them after a search in PBEsol, and corrected for its size", "program": "VASP 6.6.1, with our DFT code for the band gap and the permittivities, and pydefect 0.10.1 for the correction", "known_error": "Seventeen donors' levels were 0.19 eV from measured ones on average, but the six deeper than 0.1 eV were 0.4 off and the worst 1.7."}, "notes": ["Charges from +1 to −3 were calculated, in a supercell of 48 atoms whose images lie 10.3 Å apart. There, at one mean-value k-point, away from Γ, VASP relaxed 19 defect structures with PBEsol, and then, with r²SCAN, the best at each charge that the defect held. A relaxation stops, often at its first step in the second functional, once it is predicted to gain under 4 meV more in the first or 8 meV in the second, and that gain is counted. One that runs out of steps may have up to 50 meV left. The size correction (after Kumagai and Oba) uses a static permittivity of 8.5 to 8.9 by axis.", "Only the nearest neighbours are listed, so longer bonds may be left out.", "The remaining notes are on the crystal's structure and ground state.", "r²SCAN puts Cu's and Ag's filled d levels too high, so such a compound's gap is typically 0.6 to 1.1 eV too narrow, and can close."], "structure": {"cell": {"a": 12.183, "b": 5.52, "c": 5.516, "beta": 116.53}, "sites": [["Cu", "4c", 0.1179, 0, 0.8519], ["Al", "4c", 0.1227, 0.4793, 0.3787], ["Se", "2a", 0, 0.7332, 0], ["Se", "4c", 0.2502, 0.7341, 0.7502], ["S", "2b", 0, 0.2471, 0.5]], "relaxed_in": "r²SCAN", "starting_structure": "a calculated one from the Open Quantum Materials Database"}, "values": {"host_band_gap_eV": 3.21, "stable_charges": [1, -1], "further_charges_may_be_stable": true, "transition_levels": [{"charges": "+1/-1", "above_valence_band_eV": 2.44, "below_conduction_band_eV": 0.77}]}, "ground_state": {"method": "r²SCAN", "program": "our DFT code", "energy_above_hull_meV_per_atom": 4, "magnetic_order": "none"}, "notes_on_the_results": {"notes": ["VASP then ran DD-RSH-CAM on five of the defect's structures and on the perfect cell, with the atoms held. Those are the states that were stable in r²SCAN or might become so, and the hybrid hasn't tested any other charge. The valence-band top is the perfect cell's highest level, moved by r²SCAN's step from its k-point to the true top, and the gap of 3.2 eV is DD-RSH-CAM's by our DFT code. DD-RSH-CAM's share of exact exchange falls from 100% at short range to 15% at long range, which is the inverse of the crystal's electronic permittivity, and is half way between at 0.4 Å. In our tests DD-RSH-CAM gives Cu₂O its measured gap, but makes those of CuCl, CuBr and CuI 0.5 to 0.8 eV too wide.", "As the Fermi level rises through the gap, the defect's charge goes from +1 to −1. (+1/−1) lies 2.44 eV above the valence-band top and 0.77 eV below the conduction-band bottom. It takes more than one electron at once, but there the charge 0 lies 0.08 eV higher, so near that a negative U isn't shown.", "Counting from the valence-band top, the study from r²SCAN's energies, in HSE06's gap of 2.5 eV, has (+1/−1) at 1.91 eV. That puts (+1/−1) 0.56 eV below HSE06's conduction-band bottom.", "At a charge of +1, it has 1 S at 2.19 Å and 3 Se at 2.32 Å, where Al had 1 S at 2.28 Å and 3 Se at 2.40 Å. At a charge of −1, it has 1 S at 2.37 Å, 2 Se at 2.43 Å, 2 Cu at 2.65 Å and 1 Al at 2.75 Å, where Al had 1 S at 2.28 Å and 3 Se at 2.40 Å (of which 1 Se is now 3.78 Å away), and lies 1.5 Å off the site."]}, "run_times": {"this_property": ["Our DFT code, r²SCAN DFPT permittivity and Born charges with their ground state (8 atoms, 96 k-points, further k-points of its own for the field's response): 49 s on 16 vCPUs (AMD EPYC).", "Our DFT code, RPA@r²SCAN dielectric matrix at one q-point with its ground state (8 atoms, 4 k-points, 692 empty bands, 150 eV screening cutoff): 14 s on 16 vCPUs (AMD EPYC).", "Our DFT code, DD-RSH-CAM single point (8 atoms, 60 k-points): 55 s on 16 vCPUs (AMD EPYC).", "Our DFT code, DD-RSH-CAM's screened stand-in single point with band energies (8 atoms, 60 k-points, bands at 2 k-points): 63 s on 16 vCPUs (AMD EPYC).", "Our DFT code, r²SCAN single point (8 atoms, 60 k-points): 9 s on 4 vCPUs (Intel Xeon).", "Our DFT code, HSE06 single point with band energies (8 atoms, 60 k-points, bands at 2 k-points): 64 s on 16 vCPUs (AMD EPYC).", "Our DFT code, r²SCAN single point with band energies (8 atoms, 135 k-points, bands at 4 k-points): 18 s on 4 vCPUs (Intel Xeon 6975P-C).", "Our DFT code, r²SCAN DFPT Γ-point phonons, permittivity and Born charges with their ground state (8 atoms, 96 k-points, further k-points of its own for the field's response): 1.9 min on 4 vCPUs (AMD EPYC 9R45).", "pydefect, finite-size charge corrections, 32 runs: 2 to 3 s each on 4 vCPUs (AMD EPYC), summing to 69 s.", "Its runs, timed or not, include those on the perfect crystal, and the semilocal search for the defect's structures."]}}